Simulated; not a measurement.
{"formula": "Ba2PdAu", "space_group": "P4/mmm", "property": "Mössbauer parameters", "of": {"nucleus": "197Au"}, "method": {"name": "r²SCAN", "program": "dft", "known_error": "Those of linear gold(I) were 11 to 38% too small, and those of square-planar gold(III) up to 1.9 mm/s off, most of all where the measured one is near zero."}, "notes": ["Spin–orbit coupling is left out, which can move the gradients at and beside Au. In our tests it moved some heavy elements' by next to nothing, and Bi's in Bi₂Se₃ by over half.", "The line was fitted to shifts from −1.47 to +2.45 mm/s, so one outside that range may be further off."], "caution": "The crystal's structure or ground state is in some doubt; see the notes after the results.", "values": {"sites": {"Au": {"isomer_shift_mm_per_s": null, "quadrupole_splitting_mm_per_s": 0.43, "Vzz_1e21_V_per_m2": 4.06, "asymmetry": 0, "Vzz_axis": "along c"}}}, "structure": {"cell": {"a": 3.927, "c": 7.834}, "sites": [["Ba", "2g", 0, 0, 0.2409], ["Pd", "1c", 0.5, 0.5, 0], ["Au", "1d", 0.5, 0.5, 0.5]], "relaxed_in": "r²SCAN", "starting_structure": "a calculated one from the Alexandria database"}, "ground_state": {"method": "r²SCAN", "program": "dft", "energy_above_hull_meV_per_atom": 36, "magnetic_order": "none"}, "notes_on_the_results": {"notes": ["The parameters are for atoms at rest. Velocities are for the γ ray of 77.3 keV. The splitting has the sign of eQVzz, for the ground level's tabulated quadrupole moment Q of +547 mb (Stone, IAEA, INDC(NDS)-0833, 2021).", "At Au the isomer shift comes out as +7.58 mm/s.", "By Löwdin's projections in the DFT code, Au's d orbitals hold 9.72 electrons, and dxy + dx²−y² − (dxz + dyz)/2 − dz² is 0.00, with z along the axis of Vzz. These counts move charge from anions to cations, so they compare only between sites with like neighbours, and to about 0.03 electron. A positive imbalance makes Vzz more positive, but uneven p orbitals, which aren't counted, often outweigh it.", "The isomer shift is against a source in Pt, from the density at the nucleus by a straight line that is fitted to the measured shifts of 12 sites. It misses those by nearly a fifth of their range, so the shift isn't given as a value.", "The remaining notes are on the crystal's structure and ground state.", "The crystal lies 36 meV per atom above another structure of this formula, one from OQMD in space group P2_1/m."]}, "run_times": {"this_property": ["r²SCAN single point with electric field gradients (4 atoms, 8,000 k-points): 2.9 min on 4 vCPUs (Intel Xeon).", "r²SCAN single point with electric field gradients on a coarser k-mesh as a check (4 atoms, 3,150 k-points): 2.0 min on 4 vCPUs (Intel Xeon).", "r²SCAN single point (4 atoms, 1,728 k-points): 33 s on 4 vCPUs (Intel Xeon).", "Together these used 22 vCPU-minutes."]}}